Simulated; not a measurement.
{"formula": "Ti2NbV", "space_group": "F-43m", "property": "magnetocrystalline anisotropy and orbital moments", "method": {"name": "r²SCAN with spin–orbit coupling, by second variation with a local stand-in for r²SCAN's exchange–correlation kernel in the spins' response", "program": "dft", "known_error": "We haven't tested its orbital moments against measurements."}, "notes": ["Orbital moments are means over a site's atoms, within atomic spheres, in second variation, and positive where parallel to the atom's spin.", "The finest k-mesh has 512 points, with 50 empty bands and a smearing of 0.1 eV.", "The remaining notes are on the crystal's structure and ground state.", "r²SCAN can give a metal moments that are too large, or that the real one lacks, and can choose the wrong order."], "structure": {"cell": {"a": 6.488}, "sites": [["Ti", "4a", 0, 0, 0], ["Ti", "4c", 0.25, 0.25, 0.25], ["Nb", "4b", 0.5, 0.5, 0.5], ["V", "4d", 0.75, 0.75, 0.75]], "relaxed_in": "r²SCAN", "starting_structure": "a calculated one from the Open Quantum Materials Database"}, "values": {"anisotropy_constant_MJ_per_m3": null, "orbital_moments_μB": {"spins along a": {"Ti1": -0.01, "Ti2": -0.022, "Nb": -0.007, "V": -0.033}}}, "ground_state": {"method": "r²SCAN", "program": "dft", "energy_above_hull_meV_per_atom": 26, "magnetic_order": "ferrimagnetic"}, "notes_on_the_results": {"notes": ["In the calculated order, spins are opposed in all of the Ti2–V pairs at 3.24 Å and in none of the Ti2–Ti2 pairs at 4.59 Å. An element's sites are numbered as they come in the structure. The real crystal's pattern can be another.", "Spin–orbit coupling is added to the collinear state by second variation. In r²SCAN the spin moments within atomic spheres are Ti1 0.45, Ti2 1.23, Nb 0.33, V −2.03 μB.", "The crystal and its order are cubic, so to second order in the coupling no direction is favoured. The fourth-order constant that is left isn't calculated. In a metal it is usually some hundredths of a MJ/m³, but can be much more where an atom has a large orbital moment."]}, "run_times": {"this_property": ["r²SCAN single point with force-theorem magnetic anisotropy (4 atoms, 8×8×8 k-mesh, spin-polarised): 13 s on 4 vCPUs (AMD EPYC)."]}}